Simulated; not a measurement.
{"formula": "La11Mn3C18", "space_group": "R-3", "property": "surface energy and band edges", "of": {"face": "(0 0 0 1)", "termination": "La, with La9Mn3C18 at 0.88 Å beneath it as cut"}, "method": {"name": "r²SCAN on a slab, with HSE06 for the band edges that are marked so", "program": "dft", "known_error": "In our tests on ten faces, ionisation energies were on average 0.4 eV off in HSE06 and 0.8 in r²SCAN, and up to 1.1 and 1.7 too low (MgO), and seven faces' affinities 0.3 and 0.4 eV off on average, and up to 0.9 and 1.2; the surface energy is untested."}, "notes": ["The slab has no spin, so any moment that Mn would take up at the face is left out.", "The band edges given are the crystal's own.", "The surface stress is rough: in our test on one face of a metal, it went from 0.8 to 1.9 N/m with the mesh and the thickness.", "The slab is bare and stoichiometric. A learned potential (PET-OMat) chose its cut and starting positions, from which r²SCAN relaxed it, with its middle held. A reconstruction may have been missed.", "The remaining notes are on the crystal's structure and ground state.", "In an intermetallic compound, boride, carbide or silicide of a transition metal, the gap in r²SCAN can be too wide as well as too narrow."], "caution": "Some of these results are doubtful; see the notes after them.", "values": {"surface_energy_J_per_m2": 1.1, "ionisation_energy_eV": 2.77, "electron_affinity_eV": 2.28, "ionisation_energy_hse06_eV": 2.9, "electron_affinity_hse06_eV": 2.13, "work_function_eV": 2.44, "gap_at_face_eV": 0.0, "tensile_surface_stress_averaged_over_directions_N_per_m": 1.7, "outer_atoms_move_out_from_slab_middle_A": {"La": 0.32}}, "structure": {"cell": {"a": 15.227, "c": 15.966}, "sites": [["La", "6c", 0, 0, 0.1348], ["La", "6c", 0, 0, 0.3615], ["La", "18f", 0.0843, 0.2417, 0.419], ["La", "18f", 0.0889, 0.5151, 0.7474], ["La", "18f", 0.0899, 0.2421, 0.7512], ["Mn", "18f", 0.0039, 0.3285, 0.2498], ["C", "18f", 0.0434, 0.2477, 0.5849], ["C", "18f", 0.0471, 0.2387, 0.2492], ["C", "18f", 0.0486, 0.2532, 0.9164], ["C", "18f", 0.0661, 0.1611, 0.2489], ["C", "18f", 0.0823, 0.1873, 0.9163], ["C", "18f", 0.0841, 0.1877, 0.5849]], "relaxed_in": "r²SCAN", "starting_structure": "a measured one from the Crystallography Open Database", "slab": {"atoms": 192, "thickness_A": 16.0, "surface_cell": {"a": 15.23, "b": 15.23, "gamma": 60.0}}}, "ground_state": {"method": "r²SCAN", "program": "dft", "energy_above_hull_meV_per_atom": 0, "magnetic_order": "none"}, "notes_on_the_results": {"notes": ["The face has states of its own at the Fermi level. Moments or a larger reconstruction could open a gap and lower the energy.", "HSE06 was run on a mesh that is coarse for a slab with no gap, so its band edges are less sure.", "The cut breaks 20.9 La–C (2.73 to 2.93 Å) bonds per nm², besides 8.5 La–La (3.62 to 3.81 Å) and 3.0 La–Mn (3.49 Å) contacts, for the two new faces together.", "Another cut of this face gives 1.1 J/m²."]}, "run_times": {"this_property": ["The learned potential PET-OMat, first guess at the structure, which DFT may not use (64 atoms): 9 s on 4 vCPUs (AMD EPYC).", "The learned potential PET-OMat, screening and relaxations of candidate slabs, 4 runs: from 4.6 min (at most 128 atoms, 1 face) to 26 min (at most 200 atoms, 7 faces) on 16 vCPUs, summing to 51 min.", "r²SCAN relaxation in a fixed cell, 12 runs (cell with vacuum): from 2.6 min (128 atoms, 4 k-points, 8 steps) to 18 min (192 atoms, 12 k-points, 6 steps) on 16 vCPUs (Intel Xeon), summing to 88 min.", "r²SCAN single point, 16 runs: from 65 s (64 atoms, 30 k-points) to 15 min (192 atoms, 24 k-points, cell with vacuum) on 16 vCPUs (Intel Xeon), summing to 72 min.", "HSE06 single point with band energies (64 atoms, 2×2×2 k-mesh, bands at 2 k-points): 56 s on 32 vCPUs (AMD EPYC).", "r²SCAN single point with band energies, 4 runs: from 39 s (64 atoms, 3×3×3 k-mesh, bands at 1 k-point) to 24 min (192 atoms, 24 k-points, bands at 14 k-points, cell with vacuum) on 16 vCPUs (Intel Xeon), summing to 47 min.", "HSE06 single point, 4 runs (128 atoms, 4 k-points, cell with vacuum): 8.3 to 19 min each on 16 vCPUs (Intel Xeon), summing to 53 min.", "Together these used 83 vCPU-hours.", "These runs were for 5 cuts of its faces together."]}}